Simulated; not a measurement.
{"formula": "KInO", "space_group": "C2/m", "property": "effective masses", "method": {"name": "r²SCAN+rVV10 without spin–orbit coupling or phonons, as the bare bands' conductivity masses, averaged over each edge's carriers at 300 K", "program": "The DFT code and BoltzTraP2 26.3.1", "known_error": "In our tests against HSE06 with spin–orbit coupling, r²SCAN's mean masses were 8% off for the electrons of 12 semiconductors and 13% off for the holes of nine, which were mostly too light."}, "notes": ["A carrier's mass is the harmonic mean over directions.", "The distance to the next band is the least at one k-point, among the states within 0.1 eV of the edge.", "Coordinates of k are in the reciprocal axes of the conventional cell.", "The remaining notes are on the crystal's structure and ground state.", "The gap of an oxide of Zn, Cd, In or tetravalent Sn in r²SCAN+rVV10 is often half the real one."], "values": {"electron_mass_mₑ": 0.46, "electron_masses_by_direction_mₑ": {"at 4° from a": 0.37, "at 4° from the normal to the ab plane": 0.45, "along b": 0.61}, "electron_density_of_states_mass_mₑ": 0.73, "effective_density_of_conduction_states_at_300_K_per_cm3": 1.6e+19, "conduction_bottom_at": "near k = (0.78, 0, 0.32)", "distance_to_the_next_conduction_band_eV": 1.72, "hole_mass_mₑ": 0.84, "hole_masses_by_direction_mₑ": {"along b": 0.53, "at 4° from the normal to the ab plane": 0.71, "at 4° from a": 3.7}, "hole_density_of_states_mass_mₑ": 1.8, "effective_density_of_valence_states_at_300_K_per_cm3": 6.1e+19, "valence_top_at": "near k = (0, 0.46, 0)", "distance_to_the_next_valence_band_eV": 1.09}, "structure": {"cell": {"a": 12.972, "b": 3.45, "c": 6.205, "beta": 106.19}, "sites": [["K", "4i", 0.1205, 0, 0.3435], ["In", "4i", 0.3549, 0, 0.149], ["O", "4i", 0.2508, 0, 0.7993]], "relaxed_in": "r²SCAN+rVV10", "starting_structure": "a calculated one, made by putting other elements into a structure from the Materials Project or the Crystallography Open Database and relaxing it with the learned potential PET-OMat"}, "ground_state": {"method": "r²SCAN+rVV10", "program": "dft", "energy_above_hull_meV_per_atom": 44, "magnetic_order": "none"}, "run_times": {"this_property": ["r²SCAN+rVV10 single point with band energies, 2 runs (6 atoms, 160 k-points): 9 s (bands at 1 k-point) and 16 s (bands at 121 k-points) on 4 vCPUs (Intel Xeon).", "r²SCAN+rVV10 single point with band energies, 4 runs (6 atoms, 160 k-points): from 6 s (bands at 275 k-points) to 11 s (bands at 320 k-points) on 16 vCPUs (Intel Xeon), summing to 30 s.", "BoltzTraP2, band interpolation and Boltzmann transport (6 atoms, 2 bands, 604 irreducible k-points): 9 s on 4 vCPUs (AMD EPYC).", "Together these used 10 vCPU-minutes."]}}